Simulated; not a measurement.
{"formula": "Sr2Ca2Sb2O", "space_group": "I4/mmm", "property": "lattice thermal conductivity", "of": {"temperature_K": 600}, "method": {"name": "the phonons' Boltzmann equation with three-phonon, four-phonon and isotope scattering, and wave-like tunnelling between branches, on forces from r²SCAN+rVV10", "program": "The DFT code, phono3py 4.13 and FourPhonon 1.3, with our own scripts for the force constants", "known_error": "In our test of r²SCAN near 300 K on 7 crystals with such strongly damped phonons, it was typically a factor of 1.4 from the measured value, and mostly too low."}, "notes": ["The crystal is taken as perfectly ordered, and any mixing of its elements on one kind of site, as in a solid solution, would usually lower the conductivity, and greatly if their masses differ widely.", "The conductivity is a mean over directions, for the perfect lattice as it is at 0 K, whether or not that survives to this temperature.", "The force constants were fitted to the forces in 98 randomly displaced supercells, with Born charges found by perturbation theory with r²SCAN.", "The strongest bonds set the cubic forces' share, which says little of a loosely held atom.", "The carriers' medians are weighted by the heat that each mode carries, and that of the free path needn't be the product of the other two. These medians follow whichever modes still carry the heat, so more scattering can raise them.", "The carriers' speed along a direction is only its part that way, and the figures that name no direction are of the mean.", "Branches are counted from the lowest at each wavevector.", "The phonons' mesh has 1,350 wavevectors, and a listed mode's share of the heat is that of all its equivalent wavevectors together. The modes nearest Γ also stand for the longer waves that the mesh misses, so their shares, and those of the lowest frequencies, depend on the mesh. The four-phonon rates are sampled at random, so the lifetime and share of a mode that is scattered mostly that way can be far off.", "Tunnelling between branches is in the conductivity, and is left out of the shares of the heat and of the medians.", "Wavevectors q are in the reciprocal axes of the conventional cell.", "The values leave out spin–orbit coupling.", "The remaining notes are on the crystal's structure and ground state.", "Without spin–orbit coupling, a narrow gap in r²SCAN+rVV10 of a compound of Sb, Te, Hg or Tl can be too wide as well as too narrow.", "With spin–orbit coupling a gap in r²SCAN+rVV10 is usually too narrow, so it needn't be nearer the real one than the gap without."], "caution": "Some of these results are doubtful; see the notes after them.", "values": {"conductivity_W_per_m_K": 2.1, "conductivity_by_axis_W_per_m_K": {"a": 2.6, "b": 2.6, "c": 1.0}, "isotopically_pure_conductivity_W_per_m_K": 2.1, "conductivity_in_100_nm_grains_W_per_m_K": 1.6, "conductivity_by_axis_within_one_100_nm_grain_W_per_m_K": {"a": 2.1, "b": 2.1, "c": 0.73}, "frequency_below_which_heat_is_carried_in_100_nm_grains_cm-1": {"50%": 66, "90%": 211}, "percent_of_heat_by_the_lowest_three_branches_in_100_nm_grains": 57, "lattice_thermal_diffusivity_mm2_per_s": 1.4, "isochoric_heat_capacity_MJ_per_m3_K": 1.49, "heat_carriers": {"median_free_path_nm": 14, "median_speed_km_per_s": 2.5, "median_lifetime_ps": 5.5, "percent_of_heat_capacity_that_carries_half_the_heat": 1.5}, "heat_carriers_along_the_best_direction": {"median_speed_km_per_s": 2.1, "median_lifetime_ps": 4.8, "percent_of_heat_capacity_that_carries_half_the_heat": 1.1}, "heat_carriers_along_the_worst_direction": {"median_speed_km_per_s": 1.7, "median_lifetime_ps": 8.0, "percent_of_heat_capacity_that_carries_half_the_heat": 0.21}, "frequency_below_which_heat_is_carried_cm-1": {"50%": 54, "90%": 190}, "percent_of_heat_by_frequency_cm-1": {"0 to 50": 47, "50 to 100": 27, "100 to 150": 10, "150 to 200": 7, "200 to 250": 3, "250 to 300": 3, "over 300": 2}, "percent_of_heat_by_branch": {"1": 25, "2": 23, "3": 17, "4": 3, "5": 4, "6": 4, "7 to 21": 24}, "modes_that_carry_the_most_heat": [{"branch": 1, "at": "q = (1/15, 0, 0)", "equivalent_wavevectors": 4, "frequency_cm-1": 12, "speed_km_per_s": 2.6, "lifetime_ps": 140, "percent_of_heat": 4.6}, {"branch": 3, "at": "q = (1/15, 0, 0)", "equivalent_wavevectors": 4, "frequency_cm-1": 22, "speed_km_per_s": 4.7, "lifetime_ps": 38, "percent_of_heat": 4.2}, {"branch": 3, "at": "q = (2/15, 1/15, 1/3)", "equivalent_wavevectors": 16, "frequency_cm-1": 55, "speed_km_per_s": 4.0, "lifetime_ps": 8.1, "percent_of_heat": 2.2}, {"branch": 2, "at": "q = (1/15, 0, 1/3)", "equivalent_wavevectors": 8, "frequency_cm-1": 23, "speed_km_per_s": 2.9, "lifetime_ps": 20, "percent_of_heat": 2.0}, {"branch": 1, "at": "q = (1/15, 1/15, 1/3)", "equivalent_wavevectors": 8, "frequency_cm-1": 24, "speed_km_per_s": 2.6, "lifetime_ps": 26, "percent_of_heat": 1.7}, {"branch": 3, "at": "q = (1/15, 1/15, 1/3)", "equivalent_wavevectors": 8, "frequency_cm-1": 42, "speed_km_per_s": 4.2, "lifetime_ps": 9.3, "percent_of_heat": 1.6}, {"branch": 2, "at": "q = (1/15, 1/15, 0)", "equivalent_wavevectors": 4, "frequency_cm-1": 18, "speed_km_per_s": 2.7, "lifetime_ps": 48, "percent_of_heat": 1.6}, {"branch": 1, "at": "q = (0, 0, 1/3)", "equivalent_wavevectors": 2, "frequency_cm-1": 16, "speed_km_per_s": 2.4, "lifetime_ps": 70, "percent_of_heat": 1.6}], "heat_capacity_weighted_anharmonic_linewidth_percent_of_frequency": 6.7, "that_linewidth_without_four_phonon_scattering_percent": 3.4, "cubic_forces_at_classical_thermal_displacements_percent_of_harmonic": 22, "four_phonon_percent_of_heat_carrying_phonons_scattering": 22, "tunnelling_percent_of_conductivity": 9}, "structure": {"cell": {"a": 4.767, "c": 16.871}, "sites": [["Sr", "4e", 0, 0, 0.1654], ["Ca", "4c", 0, 0.5, 0], ["Sb", "4e", 0, 0, 0.3664], ["O", "2a", 0, 0, 0]], "relaxed_in": "r²SCAN+rVV10", "starting_structure": "a calculated one, made by putting other elements into a structure from the Materials Project or the Crystallography Open Database and relaxing it with the learned potential PET-OMat"}, "ground_state": {"method": "r²SCAN+rVV10", "program": "dft", "energy_above_hull_meV_per_atom": 0, "magnetic_order": "none"}, "notes_on_the_results": {"notes": ["The conductivity would be 47% higher without four-phonon scattering, and 1% lower in the relaxation-time approximation. The rise without four-phonon scattering is more than those collisions' share suggests, partly since it rests on modes with little other scattering, which are sampled coarsely.", "Our own correction for the longest sound waves, which phono3py's mesh samples poorly, gives 9% of the conductivity.", "The grains' walls are taken to scatter every phonon. The conductivity in grains includes 0.18 W/(m K) of tunnelling, which was calculated again with the walls' scattering added to the modes' widths. The values by axis within one grain include tunnelling.", "Tunnelling isn't calculated again for the mean values without four-phonon scattering and with one isotope of each element, but is held at 0.18 W/(m K).", "By the fitted force constants, the lowest optical mode at Γ is 74 cm⁻¹, moving the atoms mostly perpendicular to c, with 61% of its kinetic energy on Sb and 39% on Sr; and the lowest mode of the waves that double the cell, at the zone-boundary point q = (0, 0, 1), is 37 cm⁻¹, moving the atoms mostly perpendicular to c, with 52% of its kinetic energy on Sb, 27% on Sr and 17% on Ca. Under 40 cm⁻¹ the fit can be off by tens of cm⁻¹, and can hide a weak instability. A mode can be low because its atoms are heavy, so these shares needn't show which atom is held most loosely.", "At 600 K its phonons are strongly damped. Heat then also shifts their frequencies, which is left out, and can change the value by a third or more.", "A separate calculation of its harmonic spectrum, by frozen waves, found no imaginary mode at its own wavevectors."]}, "run_times": {"this_property": ["Drawing of randomly displaced supercells: 1 s on 4 vCPUs (AMD EPYC).", "r²SCAN+rVV10 single point, 62 runs: from 9 s (35 atoms, 6 k-points) to 31 s (35 atoms, 3×3×3 k-mesh) on 16 vCPUs, summing to 13 min.", "r²SCAN+rVV10 single point, 40 runs: from 16 s (21 atoms, 12 k-points) to 30 s (28 atoms, 8 k-points) on 4 vCPUs (AMD EPYC), summing to 14 min.", "r²SCAN DFPT permittivity and Born charges with their ground state (7 atoms, 147 k-points, 1,176-point k-mesh for the density and further k-points of its own for the field's response): 1.7 min on 16 vCPUs (Intel Xeon).", "phono3py and FourPhonon, phonon Boltzmann transport with three-phonon scattering and randomly sampled four-phonon processes, after a fit of force constants to given forces (7 atoms, 1,350 three-phonon q-points): 3.9 min on 16 vCPUs (AMD EPYC).", "Together these used 5.9 vCPU-hours."]}}